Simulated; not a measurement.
{"formula": "BaCu9Ge4", "space_group": "I4/mcm", "property": "Bader charges", "method": {"name": "r²SCAN, with Bader's analysis of the density", "program": "our DFT code", "known_error": "In our tests on over 100 crystals, our DFT code's and VASP's mean charges of an element differed by 0.01 e in the median, and by about 0.3 e at most, in perchlorates, where our DFT code's match a calculation with all the electrons."}, "notes": ["Sites are numbered by element in the order of the structure's list, and are given only where an element's atoms differ by 0.05 e or more.", "A Bader charge is not an oxidation state: in a salt it's usually smaller, and in an alloy it also counts how the atoms share the space.", "Our own script averages the atoms' charges, and gives any maximum of the density on a bond between two like atoms of a non-metal or metalloid to those atoms.", "Electrons between the atoms, as in an electride, count as an atom's unless the density has a maximum there."], "structure": {"cell": {"a": 8.29, "c": 11.956}, "sites": [["Ba", "4a", 0, 0, 0.25], ["Cu", "4d", 0, 0.5, 0], ["Cu", "16k", 0.0616, 0.2049, 0], ["Cu", "16l", 0.1162, 0.6162, 0.3223], ["Ge", "16l", 0.1785, 0.6785, 0.1198]], "relaxed_in": "r²SCAN", "starting_structure": "a measured one from the Crystallography Open Database"}, "values": {"mean_charges_e": {"Ba": 1.24, "Cu": -0.04, "Ge": -0.23}, "charges_of_unlike_sites_e": {"Cu1": -0.08, "Cu2": -0.04, "Cu3": -0.01}, "mean_basin_volumes_Å3": {"Ba": 23.4, "Cu": 12.7, "Ge": 16.9}}, "ground_state": {"method": "r²SCAN", "program": "our DFT code", "energy_above_hull_meV_per_atom": 0, "magnetic_order": "none"}, "run_times": {"this_property": ["Our DFT code, r²SCAN single point with Bader charges (28 atoms, 6×6×6 k-mesh): 39 s on 16 vCPUs (AMD EPYC)."]}}